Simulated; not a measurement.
{"step": "CH4* → CH3* + H*", "face": "D0₂₃-ZrAl₃(110)", "about": "Part of a network of reactions for the thermal atomic layer deposition of ZrAl3 on itself. The slab was cut from the crystal at rev-vdW-DF2's lattice (a = 4.007, c = 17.296 Å), and is 8.6 Å thick, with its lowest 57% of atoms held and Al outermost. In rev-vdW-DF2 it had the lowest surface energy of 26 endings of 5 low-index faces that aren't polar, each in its smallest cell, at chemical potentials midway between those of the film's equilibria with its two neighbouring solids. In rev-vdW-DF2's tests of this slab with Cl, CO and an adatom, a finer k-mesh than the energies' moved an energy of adsorption by up to 0.03 eV (1.9%), a wider cell (where the site was the same) by 0.01 eV (0.7%), and more held layers by 0.05 eV (3.6%), where the percentages are of those energies' mean size. The film is taken to be this form of the crystal, though it may grow in another, or be amorphous.", "method": "Plane-wave PAW DFT in our DFT code. rev-vdW-DF2 made the structures and vibrations, from starts that learned potentials proposed, and r²SCAN+rVV10, optB88-vdW and RPBE are single points on those structures. optB88-vdW is close kin to rev-vdW-DF2, so their agreement shows little, and RPBE has no dispersion, so it binds large fragments too weakly. A star marks what is adsorbed. Each fragment is alone in its cell on a clean face, where a film that grows is crowded and rough. Energies are electronic, with no zero-point energy unless they say so. The slab is Al66Zr18, with its lowest 48 atoms held, in a cell of 1.47 nm² by 25 Å, with a dipole correction. Its k-mesh is 2×2 shifted for structures and 3×3 shifted for energies, which are extrapolated from a Gaussian smearing of 0.2 eV. Each energy had a search for lower electronic states. rev-vdW-DF2's also tested for a magnet, and the other methods have spin only where it found one. Wavenumbers are with the slab held still, so by the reduced mass the stretch of a bond to one of its atoms is too low, by up to about half where that atom is much the lighter. Reactants and products are each at their lowest found, and apart, from runs that aren't among those timed here. Free molecules and solids were relaxed in rev-vdW-DF2 too, in cells and meshes of their own, and each method has one cutoff for them and the slab. Atoms count as bonded within 1.22 times the sum of their covalent radii plus 0.1 Å, and hollows of different stacking aren't told apart.", "search": "The learned potential PET-MAD began 18 scans and 40 guesses with the bonds half made, and refined the lowest, which it also tried at 24 other places. Another learned potential climbed from 32 copies of the lowest tops. DFT tried 3 of the lowest paths, and a lower one may exist. Moves between sites and conformers are taken to be faster than the step. One calculator jumped between all these structures, which is the likely cause of any warning on its trajectory's energy.", "known_errors": ["Against 15 barriers of small molecules on Ru, Rh, Ir and NiAl, derived from measurements (three are those of functionals that match molecular beams, one of them RPBE), the mean absolute error was 0.41 eV (46% of the mean size) in rev-vdW-DF2, 0.50 (55%) in r²SCAN+rVV10, 0.35 (39%) in optB88-vdW and 0.16 (18%) in RPBE. On average rev-vdW-DF2 put the 7 from the gas 0.56 eV (77%) too low, the 5 splittings on the surface 0.29 eV (31%) too low and the 3 recombinations 0.28 eV (22%) too high. In rev-vdW-DF2, 29 differences between them of over 0.2 eV (0.87 on average) were 58% off, and 86% had the right sign. So rev-vdW-DF2 missed our pass mark (0.2 eV and 25%, with differences under 50% off and 85% right in sign). RPBE met it. Trends between faces are barely tested. No measured case had a halogen, a precursor or a large ligand, or was on Mo or a silicide.", "A random 162 steps were searched again on PET-MAD alone, about three times as hard and from another seed. In rev-vdW-DF2 its top was over 0.1 eV lower (about 14% of a typical barrier) in 24, and that much higher in 11. Only 10 of the lower ones were converged saddles that lead to the products, and those were at most 0.5 eV lower.", "As a test of the program alone, VASP made r²SCAN+rVV10 single points on the same structures for 1099 steps of smaller fragments without spin. Its barriers differed from our DFT code's by a mean 0.004 eV (0.6% of their mean size), and by at most 0.03."], "outcome": "The top is a saddle that was converged on DFT's forces, with a negative curvature along its mode. DFT relaxations from its two sides gave the structures before and after it. Those could stop at 0.05 eV/Å, so either may be a shelf and no true minimum.", "top_above_the_reactants_eV": {"rev-vdW-DF2": 1.4, "r²SCAN+rVV10": 1.42, "optB88-vdW": 1.45, "RPBE": 1.55, "range": "0.15 eV, 10% of their mean size (0.05 eV without RPBE)"}, "top_above_the_free_molecule_eV": {"rev-vdW-DF2": 1.27, "r²SCAN+rVV10": 1.29, "optB88-vdW": 1.28, "RPBE": 1.6, "range": "0.33 eV, 24% of their mean size (0.02 eV without RPBE)", "signs": "agree"}, "reaction_energy_eV": {"rev-vdW-DF2": 0.12, "r²SCAN+rVV10": 0.12, "optB88-vdW": 0.11, "RPBE": 0.3, "range": "0.19 eV, 117% of their mean size (0.01 eV without RPBE)", "signs": "agree"}, "rates": {"about": "By transition-state theory, at kT/h over the highest in free energy of the top and the two sides, with no tunnelling, diffusion or count of equivalent paths. Where two fragments meet, a constant is per site, and is to be multiplied by both coverages. The adsorbate's atoms vibrate harmonically on a rigid slab, with imaginary modes and those under 50 cm⁻¹ raised to that, which understates the entropy of what is loosely bound.", "°C": [200, 300, 400], "forward": {"rev-vdW-DF2_zero_point_change_to_the_top_eV": -0.15, "rev-vdW-DF2_prefactor_over_the_top_at_300_°C_per_s": "5.7e+10", "log10_rate_constant_per_s": {"rev-vdW-DF2": [-2.5, -0.2, 1.4], "r²SCAN+rVV10": [-2.7, -0.4, 1.3], "optB88-vdW": [-3.0, -0.6, 1.1], "RPBE": [-4.1, -1.5, 0.3], "range": [1.6, 1.3, 1.1], "range_without_RPBE": [0.5, 0.4, 0.3]}}, "backward": {"rev-vdW-DF2_zero_point_change_to_the_top_eV": -0.03, "rev-vdW-DF2_prefactor_over_the_top_at_300_°C_per_s": "1.0e+13", "log10_rate_constant_per_s": {"rev-vdW-DF2": [-0.3, 2.1, 3.7], "r²SCAN+rVV10": [-0.6, 1.8, 3.5], "optB88-vdW": [-1.0, 1.5, 3.3], "RPBE": [-0.1, 2.3, 3.9], "range": [0.9, 0.8, 0.6], "range_without_RPBE": [0.7, 0.6, 0.4]}}, "from_the_gas": {"about": "Of an ideal gas that is trapped at every collision, and then either leaves or takes this step, on 15 sites a nm².", "collisions_per_site_and_s_at_10_Pa": [20000.0, 18000.0, 17000.0], "log10_chance_per_collision": {"rev-vdW-DF2": [-13.8, -11.5, -9.9], "r²SCAN+rVV10": [-14.1, -11.8, -10.1], "optB88-vdW": [-14.0, -11.7, -10.0], "RPBE": [-17.3, -14.4, -12.4], "range": [3.5, 2.9, 2.5], "range_without_RPBE": [0.3, 0.3, 0.2]}}}, "in_rev-vdW-DF2": {"apart": {"CH4*": "no bond to the slab", "CH3*": "C to 1 Al", "H*": "H to 2 Al"}, "along_the_path": {"before": {"eV_against_the_top_on_the_structures_mesh": -1.37, "parting_C1–H2_Å": 1.1, "bonded": "no bond to the slab"}, "top": {"eV_against_the_top_on_the_structures_mesh": 0.0, "parting_C1–H2_Å": 1.52, "bonded": "C to 1 Al; H to 2 Al"}, "after": {"eV_against_the_top_on_the_structures_mesh": -0.93, "parting_C1–H2_Å": 2.49, "bonded": "C to 1 Al; H to 2 Al"}}, "at_the_top": {"bonds_to_the_slab_Å": {"C1–Al(s)": [2.21], "H2–Al(s)": [1.77, 1.99]}, "own_bonds_Å": {"C1–H3": 1.1, "C1–H4": 1.1, "C1–H5": 1.1}, "bader_charge_e": -0.86, "bader_charges_e": {"C1": -0.46, "H2": -0.47, "H3": 0.02, "H4": 0.02, "H5": 0.03}, "work_function_eV": {"clean": 4.21, "with_it": 4.11}, "largest_move_of_a_slab_atom_Å": 0.15, "wavenumbers_cm-1": "1279i 35 76 173 331 419 734 857 1105 1363 1386 1401 2894 3000 3052", "structure_Å": "C1 0.00 0.00 2.31; H2 -0.73 -0.78 1.23; H3 -0.91 0.45 2.74; H4 0.84 0.70 2.45; H5 0.25 -0.94 2.83; Al(s) 0.24 0.22 0.13; Al(s) -1.83 -1.89 -0.01"}}, "notes": ["No barrier was sought between the gas and its adsorbed state."], "run_times": ["a search for a fragment's poses with the learned potential PET-MAD (89 atoms): 196 s on 16 vCPUs (Intel Xeon).", "a search for a step's saddles with the learned potential PET-MAD (89 atoms): 904 s on 16 vCPUs (AMD EPYC).", "rev-vdW-DF2 search for a saddle and its ends in our DFT code, with the learned potential PET-MAD choosing the steps (89 atoms): 478 s on 16 vCPUs (AMD EPYC).", "rev-vdW-DF2 relaxation of a slab in our DFT code (84 atoms): 34 s on 16 vCPUs (Intel Xeon).", "rev-vdW-DF2 single point on a slab in our DFT code, with a search for lower electronic states, 3 runs (84 to 89 atoms): 63 to 648 s each on 16 vCPUs (AMD EPYC, Intel Xeon).", "r²SCAN+rVV10 single point on a slab in our DFT code, with a search for lower electronic states, 2 runs (84 to 89 atoms): 99 to 318 s each on 16 vCPUs (AMD EPYC, Intel Xeon).", "optB88-vdW single point on a slab in our DFT code, with a search for lower electronic states, 2 runs (84 to 89 atoms): 56 to 73 s each on 16 vCPUs (AMD EPYC).", "RPBE single point on a slab in our DFT code, with a search for lower electronic states, 2 runs (84 to 89 atoms): 31 to 44 s each on 16 vCPUs (AMD EPYC, Intel Xeon).", "searches for saddles and their ends with a learned potential, and not DFT (89 atoms): 30 s on one shared H100.", "rev-vdW-DF2 force constants of an adsorbate by finite differences in our DFT code (89 atoms): 463 s on 16 vCPUs (AMD EPYC)."]}